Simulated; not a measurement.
{"conductor": "RuSi (CsCl type)", "space_group": "Pm-3m (221)", "shape": "a free-standing (110) film", "atoms_in_the_bare_cut's_repeat": "Ru3Si3", "nominal_thickness_nm_at_r²SCAN's_lattice": 0.62, "series": ["The (110) films of RuSi (CsCl type)", "Conductors' bare films of about 0.7 nm in thickness"], "about": "The ballistic conductance counts the channels that are open along the current, with the atoms at rest. It's the most that this perfect periodic structure could pass, with ideal contacts, and isn't a resistivity: a real line conducts far less once it's longer than a mean free path, and roughness can scatter its surface's states most.", "method": "Plane-wave PAW DFT in VASP, in r²SCAN, PBEsol, RPBE and PBEsol+SOC, at 450 eV, with the datasets Si and Ru_pv, about 15 Å of vacuum and no dipole correction. The structure is r²SCAN's, and in PBEsol and RPBE it's scaled evenly to that method's own bulk volume, without being relaxed again. PBEsol+SOC adds spin–orbit coupling to PBEsol's converged potential, without further self-consistency. The self-consistent run, which gives the work function, has a Gaussian smearing of 0.06 eV, and k-points that span 60 Å or more. In its fixed potential we took the bands and their slopes at 470 k-points in r²SCAN, on a mesh that is 2 times as fine near the Fermi level. Our own script then continued each level linearly across its cell of that mesh, found the chemical potential at 300 K, and averaged the number of open channels over the electrons' energies. The bulk's values are calculated likewise, along the same direction. The nominal thickness is that of a layer that holds the conductor's atoms at the bulk's mean volume for an atom. The excess energy is at 0 K, over as much of the bulk crystal as its atoms make. 1 fΩ m² is 10⁻¹⁵ Ω m², and one quantum is 77.5 µS.", "structure_found_by": "It's a flat cut through the crystal. It keeps r²SCAN's bulk lattice along its plane, in the shortest repeat. PBEsol relaxed all its atoms, both as cut and from a shaken start with no symmetry. The shaken one ended no lower, to within 4 meV, so r²SCAN then relaxed the other. Longer repeats and other packings weren't searched, so it needn't be the lowest form, and a real film might reconstruct or break up. r²SCAN's relaxation has 0.1 eV of smearing, and k-points that span 40 Å or more. With those it also tried a start with parallel moments and one with mixed signs. No moment of 0.1 μB stayed that lowers the cell by 3 meV, so the final runs start with no spin.", "tests": "Our sums gave free electrons' exact conductance within 1% in one, two and three dimensions, but they can miscount at a node or a small gap, usually upwards, unless the mesh there is very fine. Several metals' bulk conductances are within about 1% of those that a second code, our DFT code, gave by another method, and CoSi's and CuAl2's within 3%. A finer mesh moved most tested bulks' by at most about 1%. In seven films, of Cu, Ru, Mo, NiAl, MoP, CoSi and NbAs, a cutoff of 600 eV, 5 Å more vacuum, denser k-points or a finer mesh for the bands moved r²SCAN's conductance by at most 1.1%, its excess energy by 0.4% and its work function by 0.03 eV (0.7%). ", "lab_check": "The conductance hasn't been checked against measurements. The work functions missed our check, on 24 clean faces of ten elements, in films of 1.5 nm or more, against Derry, Kern and Worth's recommended values (as arXiv:1902.07811 quotes them). On average r²SCAN's were 0.28 eV (5.9%) off, PBEsol's 0.20 eV (4.2%) and RPBE's 0.41 eV (8.7%), mostly too low, where our mark was 5%. Their changes between faces were 38 to 43% off, against a mark of 35%, though about 89% had the right sign.", "results": {"r²SCAN": {"ballistic_conductance_along": {"[001]": {"in_quanta_of_2e2_over_h_per_nm_of_width": 7.71, "per_area_of_the_cross_section_per_fOhm_m2": 0.965, "the_bulk's_per_fOhm_m2": 0.433, "over_the_bulk's": 2.23, "quanta_with_the_chemical_potential_shifted_by_eV": {"-0.2": 7.82, "-0.1": 7.48, "+0.1": 7.89, "+0.2": 7.62}, "conductivity_over_the_bulk's_if_all_states_had_one_lifetime": 1.26}, "[1-10]": {"in_quanta_of_2e2_over_h_per_nm_of_width": 6.81, "per_area_of_the_cross_section_per_fOhm_m2": 0.854, "the_bulk's_per_fOhm_m2": 0.431, "over_the_bulk's": 1.98, "quanta_with_the_chemical_potential_shifted_by_eV": {"-0.2": 6.96, "-0.1": 6.83, "+0.1": 6.39, "+0.2": 5.81}, "conductivity_over_the_bulk's_if_all_states_had_one_lifetime": 1.2}}, "density_of_states_at_the_chemical_potential_per_eV_and_atom_of_the_conductor": 0.443, "the_bulk's_density_of_states": 0.118, "work_function_eV": 4.87, "excess_energy_eV_per_atom": 0.446, "excess_energy_per_nominal_surface_J_m2": 1.78}, "PBEsol": {"lengths_scaled_by": 0.9982, "ballistic_conductance_along": {"[001]": {"in_quanta_of_2e2_over_h_per_nm_of_width": 8.17, "per_area_of_the_cross_section_per_fOhm_m2": 1.03, "the_bulk's_per_fOhm_m2": 0.455, "over_the_bulk's": 2.26, "quanta_with_the_chemical_potential_shifted_by_eV": {"-0.2": 8.13, "-0.1": 8.12, "+0.1": 8.0, "+0.2": 7.65}, "conductivity_over_the_bulk's_if_all_states_had_one_lifetime": 1.23}, "[1-10]": {"in_quanta_of_2e2_over_h_per_nm_of_width": 6.8, "per_area_of_the_cross_section_per_fOhm_m2": 0.853, "the_bulk's_per_fOhm_m2": 0.451, "over_the_bulk's": 1.89, "quanta_with_the_chemical_potential_shifted_by_eV": {"-0.2": 7.27, "-0.1": 7.12, "+0.1": 6.18, "+0.2": 5.6}, "conductivity_over_the_bulk's_if_all_states_had_one_lifetime": 1.12}}, "density_of_states_at_the_chemical_potential_per_eV_and_atom_of_the_conductor": 0.505, "the_bulk's_density_of_states": 0.129, "work_function_eV": 4.98, "excess_energy_eV_per_atom": 0.499, "excess_energy_per_nominal_surface_J_m2": 2.0}, "RPBE": {"lengths_scaled_by": 1.011, "ballistic_conductance_along": {"[001]": {"in_quanta_of_2e2_over_h_per_nm_of_width": 7.7, "per_area_of_the_cross_section_per_fOhm_m2": 0.954, "the_bulk's_per_fOhm_m2": 0.444, "over_the_bulk's": 2.15, "quanta_with_the_chemical_potential_shifted_by_eV": {"-0.2": 8.01, "-0.1": 7.72, "+0.1": 7.77, "+0.2": 7.41}, "conductivity_over_the_bulk's_if_all_states_had_one_lifetime": 1.16}, "[1-10]": {"in_quanta_of_2e2_over_h_per_nm_of_width": 6.75, "per_area_of_the_cross_section_per_fOhm_m2": 0.837, "the_bulk's_per_fOhm_m2": 0.441, "over_the_bulk's": 1.9, "quanta_with_the_chemical_potential_shifted_by_eV": {"-0.2": 7.14, "-0.1": 6.97, "+0.1": 6.15, "+0.2": 5.45}, "conductivity_over_the_bulk's_if_all_states_had_one_lifetime": 1.1}}, "density_of_states_at_the_chemical_potential_per_eV_and_atom_of_the_conductor": 0.513, "the_bulk's_density_of_states": 0.135, "work_function_eV": 4.73, "excess_energy_eV_per_atom": 0.389, "excess_energy_per_nominal_surface_J_m2": 1.52}, "PBEsol+SOC": {"lengths_scaled_by": 0.9982, "ballistic_conductance_along": {"[001]": {"in_quanta_of_2e2_over_h_per_nm_of_width": 8.02, "per_area_of_the_cross_section_per_fOhm_m2": 1.01, "the_bulk's_per_fOhm_m2": 0.439, "over_the_bulk's": 2.29, "quanta_with_the_chemical_potential_shifted_by_eV": {"-0.2": 7.91, "-0.1": 7.88, "+0.1": 7.95, "+0.2": 7.57}, "conductivity_over_the_bulk's_if_all_states_had_one_lifetime": 1.28}, "[1-10]": {"in_quanta_of_2e2_over_h_per_nm_of_width": 6.32, "per_area_of_the_cross_section_per_fOhm_m2": 0.793, "the_bulk's_per_fOhm_m2": 0.431, "over_the_bulk's": 1.84, "quanta_with_the_chemical_potential_shifted_by_eV": {"-0.2": 6.81, "-0.1": 6.65, "+0.1": 5.74, "+0.2": 5.11}, "conductivity_over_the_bulk's_if_all_states_had_one_lifetime": 1.09}}, "density_of_states_at_the_chemical_potential_per_eV_and_atom_of_the_conductor": 0.503, "the_bulk's_density_of_states": 0.129}}, "agreement_on_the_conductance_per_area": {"[001]": {"range_across_methods_as_percent_of_their_mean": 7, "it_is": "above the bulk's in every method"}, "[1-10]": {"range_across_methods_as_percent_of_their_mean": 7, "it_is": "above the bulk's in every method"}}, "inside_the_film": {"about": "In r²SCAN. The shares of the conductance along [001] weigh each state by its projections on the atoms' spheres, which favour d orbitals.", "layers": 3, "spacings_of_the_top_layers_in_the_bulk_and_here_A": [[2.062, 2.022], [2.062, 2.022]], "percent_of_the_conductance_by_layer_from_the_top": [["RuSi", 40.4], ["RuSi", 19.1], ["RuSi", 40.4]]}, "structure_in_r²SCAN": {"repeat_A": [[2.9158, 0.0, 0.0], [0.0, 4.1235, 0.0]], "currents'_directions": {"[001]": [1.0, 0.0, 0.0], "[1-10]": [0.0, 1.0, 0.0]}, "atoms_A": [["Ru", 2.916, 2.062, 7.579], ["Si", 1.458, 0.0, 7.477], ["Ru", 2.916, 0.0, 9.55], ["Si", 1.458, 2.062, 9.55], ["Ru", 2.916, 2.062, 11.521], ["Si", 1.458, 0.0, 11.623]]}, "run_times": ["r²SCAN relaxation of a bulk crystal, in VASP, 2 runs (2 atoms): 12 to 34 s each on 16 vCPUs (AMD EPYC).", "r²SCAN bands of a bulk crystal, in VASP (2 atoms): 191 s on 16 vCPUs (AMD EPYC).", "PBEsol relaxation of a bulk crystal, in VASP, 2 runs (2 atoms): 7 to 14 s each on 16 vCPUs (Intel Xeon).", "PBEsol bands of a bulk crystal, in VASP (2 atoms): 105 s on 16 vCPUs (Intel Xeon).", "RPBE relaxation of a bulk crystal, in VASP, 2 runs (2 atoms): 9 to 11 s each on 16 vCPUs (AMD EPYC).", "RPBE bands of a bulk crystal, in VASP (2 atoms): 84 s on 16 vCPUs (Intel Xeon).", "PBEsol bands with spin–orbit coupling of a bulk crystal, in VASP (2 atoms): 659 s on 16 vCPUs (AMD EPYC).", "PBEsol relaxation of a film, in VASP, 2 runs (6 atoms): 96 to 138 s each on 16 vCPUs (AMD EPYC).", "r²SCAN relaxation of a film, in VASP (6 atoms): 132 s on 16 vCPUs (AMD EPYC).", "r²SCAN single point of a film, in VASP, 2 runs (6 atoms): 126 to 275 s each on 16 vCPUs (AMD EPYC).", "r²SCAN bands of a film, in VASP (6 atoms): 922 s on 16 vCPUs (AMD EPYC).", "r²SCAN single point of a bulk crystal, in VASP (2 atoms): 185 s on 16 vCPUs (AMD EPYC).", "PBEsol bands of a film, in VASP (6 atoms): 428 s on 16 vCPUs (Intel Xeon).", "PBEsol single point of a bulk crystal, in VASP (2 atoms): 39 s on 16 vCPUs (AMD EPYC).", "RPBE bands of a film, in VASP (6 atoms): 535 s on 16 vCPUs (AMD EPYC).", "RPBE single point of a bulk crystal, in VASP (2 atoms): 36 s on 16 vCPUs (AMD EPYC).", "PBEsol bands with spin–orbit coupling of a film, in VASP (6 atoms): 1,517 s on 16 vCPUs (Intel Xeon)."]}